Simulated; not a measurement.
{"formula": "Ag2InGaTe4", "space_group": "I-4", "property": "point defect", "of": {"defect": "Si on Ga's site"}, "method": {"name": "r²SCAN+rVV10 supercell at one k-point, searched from several starting structures in PBEsol, corrected for its size, and set against HSE06's band edges", "program": "VASP 6.6.1, with our DFT code for the band edges and the permittivity, and pydefect 0.10.1 for the correction", "known_error": "Twenty donors' levels were 0.15 eV from measured ones on average, but the seven deeper than 0.1 eV were 0.4 off and the worst 1.4; formation energies were 0.5 eV off for Schottky and Frenkel pairs, nearly all in halides, and a like calculation of neutral oxygen vacancies was 0.8 eV off."}, "notes": ["Charges from +1 to −1 were calculated, in a supercell of 48 atoms whose images lie 11.9 Å apart. There, at one mean-value k-point, away from Γ, VASP relaxed twelve defect structures with PBEsol, and then, with r²SCAN+rVV10, the best at each charge that the defect held. A relaxation stops, often at its first step in the second functional, once it is predicted to gain under 4 meV more in the first or 8 meV in the second, and that gain is counted. One that runs out of steps may have up to 50 meV left. The size correction (after Kumagai and Oba) uses a static permittivity of 11.9 to 12.5 by axis.", "Only the nearest neighbours are listed, so longer bonds may be left out.", "The remaining notes are on the crystal's structure and ground state.", "r²SCAN+rVV10 puts Cu's and Ag's filled d levels too high, so such a compound's gap is typically 0.6 to 1.1 eV too narrow, and can close.", "With spin–orbit coupling a gap in r²SCAN+rVV10 is usually too narrow, so it needn't be nearer the real one than the gap without."], "values": {"host_band_gap_eV": 1.13, "stable_charges": [1, 0], "transition_levels": [{"charges": "+1/0", "above_valence_band_eV": 1.12, "below_conduction_band_eV": 0.01, "kind": "shallow donor"}], "formation_energy_with_fermi_level_at_valence_band_top_eV": {"+1": 0.0, "0": 1.13, "-1": 2.33}, "formation_energy_with_fermi_level_in_mid_gap_eV": 0.57, "growth_for_these_energies": {"favours_the_defect": "most", "chemical_potentials_from_elements_at_0_K_eV": {"Si": -0.31, "Ga": -1.08}, "in_equilibrium_with": ["solid AgGaTe₂ from the Materials Project", "solid AgInTe₂ from the Materials Project", "solid Ag₂Te from the Materials Project", "solid InSiTe₃ from the Materials Project"]}}, "structure": {"cell": {"a": 6.398, "c": 12.418}, "sites": [["Ag", "2a", 0, 0, 0], ["Ag", "2c", 0, 0.5, 0.25], ["In", "2b", 0, 0, 0.5], ["Ga", "2d", 0, 0.5, 0.75], ["Te", "8g", 0.2373, 0.2573, 0.8697]], "relaxed_in": "r²SCAN+rVV10", "starting_structure": "a calculated one from the Materials Project"}, "ground_state": {"method": "r²SCAN+rVV10", "program": "our DFT code", "energy_above_hull_meV_per_atom": 2, "magnetic_order": "none"}, "notes_on_the_results": {"notes": ["Aligned by the mean electrostatic potential, HSE06's valence-band top lies 0.27 eV below r²SCAN+rVV10's, and its conduction-band bottom 0.20 eV above r²SCAN+rVV10's, whose gap is 0.67 eV with the supercell's settings. These values leave out spin–orbit coupling, which narrows the ground state's gap by 0.19 eV. Unless it is said below, a deep level stays put while those edges move, so its depth changes by that edge's shift.", "The level (+1/0) is shallow: no deeper state of its electron was found by a search that began in PBEsol, and a hydrogen-like model with a calculated band mass of 0.098 free-electron masses binds it by under 0.01 eV. No negative state was found to be stable in the gap (though the crossing (+1/−1) lies only 0.03 eV inside the conduction band).", "At a charge of +1, it has 4 Te at 2.55 Å, where Ga had 4 Te at 2.63 Å.", "At a charge of −1 it or the atoms near it can rearrange, but the best such structure that was found misses being stable by 0.07 eV where it comes nearest: it has 3 Te at 2.67 to 2.70 Å, 2 Ag at 2.94 to 3.21 Å and 1 In at 3.23 Å, where Ga had 4 Te at 2.63 Å (of which 1 Te is now 4.21 Å away), and lies 1.9 Å off the site.", "These energies put the crystal 2 meV per atom above its competing phases of other formulas, which is within the functional's error, so it is taken as level with them, which narrows the chemical potentials' range or fixes them."]}, "run_times": {"this_property": ["Our DFT code, r²SCAN single point, 2 runs (8 atoms): 10 s (36 k-points) and 18 s (144 k-points) on 4 vCPUs (AMD EPYC).", "Our DFT code, r²SCAN single point with band energies, 3 runs (8 atoms): from 9 s (75 k-points, bands at 4 k-points) to 27 s (5×5×5 k-mesh, bands at 80 k-points) on 4 vCPUs (AMD EPYC), summing to 49 s.", "Our DFT code, HSE06 single point, 2 runs (8 atoms, 75 k-points): 35 to 38 s each on 16 vCPUs (AMD EPYC).", "Our DFT code, r²SCAN DFPT Γ-point phonons, permittivity and Born charges with their ground state (8 atoms, 144 k-points, further k-points of its own for the field's response): 1.9 min on 16 vCPUs (AMD EPYC).", "pydefect, finite-size charge corrections, 12 runs: 2 to 3 s each on 4 vCPUs (AMD EPYC), summing to 34 s.", "Its runs, timed or not, include those on the perfect crystal, and any on an element, but not those behind its hull of competing phases."]}}